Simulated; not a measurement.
{"formula": "Sr2Ag3Al4Sn", "space_group": "P-4m2", "property": "plasma frequency and Fermi velocity", "method": {"name": "r²SCAN", "program": "The DFT code and BoltzTraP2 26.3.1", "known_error": "In our tests on 28 metals, its plasma frequencies missed the measured ones by 13% in the median and were mostly too high, most of all in the magnets Fe and FeSn, at 1.7 and 2.6 times the measured."}, "notes": ["BoltzTraP2 interpolated the bands from 243 irreducible k-points. The sums over the Fermi surface are at 300 K, without spin–orbit coupling. The plasma frequency is Drude's, unscreened. All electrons are taken to have one mean free path λ, which isn't calculated. Correlations that make electrons heavier are left out."], "structure": {"cell": {"a": 4.465, "c": 11.343}, "sites": [["Sr", "2g", 0, 0.5, 0.2567], ["Ag", "1a", 0, 0, 0], ["Ag", "2g", 0, 0.5, 0.6276], ["Al", "1c", 0.5, 0.5, 0.5], ["Al", "1d", 0, 0, 0.5], ["Al", "2g", 0, 0.5, 0.8553], ["Sn", "1b", 0.5, 0.5, 0]], "relaxed_in": "r²SCAN", "starting_structure": "a calculated one from the Alexandria database"}, "values": {"plasma_frequency_eV": 4.83, "rms_fermi_velocity_1e5_m_per_s": 7.27, "resistivity_times_mean_free_path_1e-16_ohm_m2": 15.7, "lowest_plasma_frequency_eV": 3.74, "highest_plasma_frequency_eV": 5.29, "resistivity_times_mean_free_path_along_best_axis_1e-16_ohm_m2": 13.1, "resistivity_times_mean_free_path_along_worst_axis_1e-16_ohm_m2": 26.0}, "ground_state": {"method": "r²SCAN", "program": "dft", "energy_above_hull_meV_per_atom": 69, "magnetic_order": "none"}, "notes_on_the_results": {"notes": ["The plasma frequency is 5.29 eV in the ab plane and 3.74 along c, with a root mean square of 4.83. On their own k-mesh, these sums have 0.38 states per eV and atom at the Fermi level.", "The resistivity times λ is 13.1 × 10⁻¹⁶ Ω m² in the ab plane and 26.0 along c, with a harmonic mean of 15.7."]}, "run_times": {"this_property": ["r²SCAN single point with band energies (10 atoms, 196 k-points, bands at 45 k-points): 22 s on 4 vCPUs (AMD EPYC).", "r²SCAN single point with band energies, 4 runs (10 atoms, 196 k-points): from 13 s (bands at 243 k-points) to 21 s (bands at 320 k-points) on 16 vCPUs (AMD EPYC), summing to 67 s.", "BoltzTraP2, band interpolation and Boltzmann transport, 3 runs (10 atoms, 6 bands): from 6 s (45 irreducible k-points) to 8 s (243 irreducible k-points) on 4 vCPUs (AMD EPYC), summing to 22 s.", "Together these used 21 vCPU-minutes."]}}